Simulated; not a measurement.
{"formula": "Mn4Co8Ga3Ge", "space_group": "R-3m", "property": "magnetocrystalline anisotropy and orbital moments", "method": {"name": "r²SCAN with spin–orbit coupling, in the projected form, by second variation, summed by tetrahedra", "program": "dft", "known_error": "On 20 ferromagnetic metals in our tests, given their measured structures and orders, it had the measured easy direction for 16 and the anisotropy constant within a factor of two for 10, but another order can reverse its sign. r²SCAN has no unique form for spins that can tilt. On 60 random magnets with small cells, in the DFT code but with smearing, older PAW data and coarser k-meshes, the spin–orbit part in its multicollinear form, which we trust less, differed from the projected form's by a median of 21%, and had the other sign for 6. In the projected form, second variation came within 10% of self-consistent runs for 56 of the 58 of those that had both."}, "notes": ["These values belong to the calculated collinear order, which may well not be the real one, and another order would have others.", "The anisotropy is for 0 K, and includes the dipolar energy. We haven't tested the orbital moments against measurements.", "An element's sites are numbered as they come in the structure.", "The remaining notes are on the crystal's structure and ground state.", "r²SCAN puts the magnetic metals Cr, Fe and Co too low in energy beside many of their compounds, so one that has been made can seem unstable, most of all where that element is among its competing phases.", "r²SCAN can give a metal moments that are too large, or that the real one lacks, and can choose the wrong order."], "caution": "Some of these results are doubtful; see the notes after them.", "values": {"anisotropy_constant_MJ_per_m3": -0.01, "anisotropy_energy_meV_per_magnetic_atom": -0.0009, "easy_plane_at_right_angles_to": "c", "direction_is_clear_of_the_k_point_error": false, "spin_magnetisation_T": 1.15, "orbital_moments_μB": {"spins along c": {"Mn1": 0.018, "Mn2": 0.018, "Co1": 0.015, "Co2": 0.016, "Co3": 0.015, "Co4": 0.019}, "spins along a": {"Mn1": 0.018, "Mn2": 0.017, "Co1": 0.016, "Co2": 0.015, "Co3": 0.016, "Co4": 0.018}}}, "structure": {"cell": {"a": 4.015, "c": 39.336}, "sites": [["Mn", "6c", 0, 0, 0.1244], ["Mn", "6c", 0, 0, 0.3751], ["Co", "6c", 0, 0, 0.0625], ["Co", "6c", 0, 0, 0.1869], ["Co", "6c", 0, 0, 0.3125], ["Co", "6c", 0, 0, 0.4381], ["Ga", "3a", 0, 0, 0], ["Ga", "6c", 0, 0, 0.25], ["Ge", "3b", 0, 0, 0.5]], "relaxed_in": "r²SCAN", "starting_structure": "a calculated one from the Materials Project"}, "ground_state": {"method": "r²SCAN", "program": "dft", "energy_above_hull_meV_per_atom": 1, "magnetic_order": "ferromagnetic", "kind_of_order_is_decided_in_this_method": false}, "notes_on_the_results": {"notes": ["Spin–orbit coupling is added to the collinear state by second variation. In r²SCAN the spin moments within atomic spheres are Mn1 3.01, Mn2 2.97, Co1 0.91, Co2 0.89, Co3 0.90, Co4 0.96, Ga1 −0.08, Ga2 −0.07, Ge −0.05 μB. The magnetic atoms are taken to be those of Mn1, Mn2, Co1, Co2, Co3 and Co4.", "The spins come out lying in the plane at right angles to c. Along c they cost 0.0009 meV per magnetic atom more, so K = −0.0100 MJ/m³, to within about 0.0080 from the k-points and how they are summed. K is too near its error, so which direction is easier isn't settled.", "In meV per magnetic atom, the energy along a less that along c is made of −0.0011 from spin–orbit coupling in second variation with smearing, +0.0002 from removing the smearing and −0.0001 from the dipolar fields between the atoms (without a sample's shape). Half the change in each element's spin–orbit energy is Mn −0.0002, Co −0.0008, Ga +0.0007, Ge −0.0009. That splits what two elements cause together equally between them, and would add up to the first part if second order were exact.", "Orbital moments are means over a site's atoms, projected on orthogonalised (Löwdin) atomic orbitals, in second variation, and positive where parallel to the atom's spin.", "The anisotropy field 2|K|/M would be 0.0218 T, but no field, magnetic hardness or energy product is given as a value, since K's sign isn't settled.", "The dipolar part is summed over the spin density of the run without spin–orbit coupling. It leaves out each atom's field on itself, taking an atom to be all the points that lie nearest to it.", "In its projected form, r²SCAN sees the spin density only along the direction that is being tested, so a tilt of the spins away from that direction has no exchange field.", "The finest k-mesh has 2,048 points. The directions' energies are summed on it by tetrahedra, which have no smearing but converge more slowly with the k-mesh. The density, the spin and orbital moments and the elements' shares have a Gaussian smearing of 0.1 eV. The PAW data and the cutoff, of 561 eV, are the defaults of the DFT code.", "The remaining notes are on the crystal's structure and ground state.", "The magnetic order is undecided, since the lowest states are too close to rank with confidence."]}, "run_times": {"this_property": ["r²SCAN single point (16 atoms, 256 k-points, spin-polarised): 30 s on 4 vCPUs (Intel Xeon).", "NumPy and SciPy, dipolar sum over the spin density: 8 s on 4 vCPUs (Intel Xeon).", "r²SCAN single point with force-theorem magnetic anisotropy, continued from the converged state, 2 runs (16 atoms, 256 k-points, spin-polarised): 85 s and 5.2 min (2,048-point k-mesh for the non-self-consistent bands) on 4 vCPUs (Intel Xeon).", "Together these used 29 vCPU-minutes."]}}